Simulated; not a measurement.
{"formula": "Mg5Pd2Zn5", "space_group": "Immm", "property": "orbital make-up of the electronic states", "method": {"name": "r²SCAN, with Löwdin's projections of the states", "program": "our DFT code", "known_error": "In our tests on 61 crystals, our DFT code and VASP agreed within 0.05 eV on a centre and 1 point on a share nine times in ten, but another choice of orbitals often changes a share by 10 to 60% of itself, and typically moves a centre by 0.1 eV, or by 0.3 for an early metal's d and 0.7 for a metal's p."}, "notes": ["Our DFT code projects the states on free atoms' orbitals, made orthogonal by Löwdin's method, and our own script averages over energy, so counts and shares are approximate.", "A shell's centre is the mean energy of the middle 80% of its filled states, over all its element's atoms, and its marks are the means around their 10% and 90% points. Its count includes its share of the bonds, so a formally empty shell has one too.", "In our tests against measurement (in arXiv:1505.05245 and arXiv:2007.11150), r²SCAN put the d states of Zn and Cd 1.6 to 3.2 eV too high.", "Energies are from the Fermi level, and states are counted down to −12 eV, or −17 for Zn 3d. A shell may have gaps between its marks, so its centre is a mean and needn't be a level. Weight in a distant band can pull a mark far out, and the centre too.", "Densities of states are of both spins, and are converged to about 5%, except beside narrow peaks and in dips. Those at the Fermi level are averaged over about 0.1 eV, so beside a steep edge they take in its tail."], "caution": "Some of these results are doubtful; see the notes after them.", "values": {"filled_shells": {"Pd 4d": {"electrons_per_atom": 9.6, "centre_eV": -3.42, "lower_mark_eV": -4.8, "upper_mark_eV": -2.4}, "Zn 3d": {"electrons_per_atom": 10.0, "centre_eV": -7.52, "lower_mark_eV": -7.9, "upper_mark_eV": -7.2}}, "states_at_the_fermi_level_per_eV_per_atom": 0.26, "mean_states_per_eV_per_atom_in_ranges_from_the_fermi_level": {"−1.5 to 0 eV": 0.34, "−0.3 to 0 eV": 0.29, "0 to 0.3 eV": 0.24, "0 to 1.5 eV": 0.26}, "shares_at_the_fermi_level_percent": {"Pd 4d": 6, "Zn 3d": 1, "the rest": 93}, "states_at_the_fermi_level_per_eV_per_atom_of_its_element": {"Pd 4d": 0.09, "Zn 3d": 0.005}}, "structure": {"cell": {"a": 4.343, "b": 8.643, "c": 11.039}, "sites": [["Mg", "2a", 0, 0, 0], ["Mg", "8l", 0, 0.3058, 0.1499], ["Pd", "4j", 0.5, 0, 0.154], ["Zn", "2c", 0.5, 0.5, 0], ["Zn", "4h", 0, 0.28, 0.5], ["Zn", "4i", 0, 0, 0.2705]], "relaxed_in": "r²SCAN", "starting_structure": "a calculated one from the Alexandria database"}, "ground_state": {"method": "r²SCAN", "program": "our DFT code", "energy_above_hull_meV_per_atom": 83, "magnetic_order": "none"}, "notes_on_the_results": {"notes": ["Within 1.5 eV of the Fermi level the density of states, per eV and atom and averaged over about 0.1 eV, is highest (0.39) at −1.35 eV. Within 1.5 eV of the Fermi level it is lowest (0.23) at +0.90 eV.", "The rest of the states lies in shells that aren't named, such as most elements' outer s, or in no orbital, as between the atoms. At the Fermi level it is so large that the named shells are a poor description. Most metals' empty p shells aren't projected on, so their neighbours' counts and shares take in part of that weight.", "The remaining notes are on the crystal's structure and ground state.", "The crystal's relaxation moved far from the starting structure.", "The crystal's relaxation began in space group C2/m with 12 atoms in the primitive cell, and ended within 0.03 Å of the higher symmetry of space group Immm."]}, "run_times": {"this_property": ["Our DFT code, r²SCAN single point with density of states (12 atoms, 9×9×9 k-mesh, 17×17×17 k-mesh for the density of states): 66 s on 16 vCPUs (AMD EPYC)."]}}